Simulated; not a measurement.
{"formula": "Cs4KLiGa2F12", "space_group": "R-3m", "property": "refractive index and optical absorption", "method": {"name": "r²SCAN by independent particles, moved to HSE06's gap, without excitons, local fields, phonons or spin–orbit coupling", "program": "dft", "known_error": "In our tests on 54 crystals with direct gaps over 1.2 eV, it missed the refractive index measured below the gap by 3% on average, while Abbe numbers were about a quarter too high, and absorption near the edge was often only half the measured."}, "notes": ["The onsets rest on HSE06's gap, which is too narrow in such halides, and leave out excitons, which lower a real edge and so take back part of that error. In our tests on five, that gap lay from 1.5 eV under the measured edge of absorption to 0.3 above it.", "The remaining notes are on the crystal's structure and ground state.", "The gap of a halide in r²SCAN is typically 25 to 35% too narrow, by our tests."], "structure": {"cell": {"a": 6.311, "c": 30.552}, "sites": [["Cs", "6c", 0, 0, 0.1331], ["Cs", "6c", 0, 0, 0.2862], ["K", "3a", 0, 0, 0], ["Li", "3b", 0, 0, 0.5], ["Ga", "6c", 0, 0, 0.416], ["F", "18h", 0.1369, 0.8631, 0.4556], ["F", "18h", 0.143, 0.857, 0.6181]], "relaxed_in": "r²SCAN", "starting_structure": "a calculated one from the Materials Project"}, "values": {"refractive_index_at_long_wavelengths": 1.48, "electronic_permittivity": 2.2, "refractive_index_at_589_nm": 1.49, "birefringence_at_long_wavelengths": 0.001, "birefringence_at_589_nm": 0.001, "abbe_number": 95, "onset_of_direct_absorption_at_1_per_μm_eV": 9.0, "onset_above_band_gap_eV": 0.31, "onset_of_direct_absorption_at_10_per_μm_eV": 9.54, "direct_absorption_at_589_nm_per_μm": 0, "efficiency_of_an_ideal_solar_cell_0.5_μm_thick_by_direct_absorption_percent": 0.0}, "ground_state": {"method": "r²SCAN", "program": "dft", "energy_above_hull_meV_per_atom": 0, "magnetic_order": "none"}, "notes_on_the_results": {"notes": ["Every transition is moved up by 1.34 eV, which makes the least direct gap 8.69 eV, as in HSE06. That is also its band gap.", "The transition across r²SCAN's least direct gap, at Γ, is forbidden or nearly so: its Kane energy 2|p|²/m is under 0.01 eV. The first transition at that point whose mean Kane energy is 1 eV or more lies 0.32 eV higher.", "Direct absorption that is under 1 per μm, but can still matter in a thick piece, begins at the least direct gap of 8.69 eV.", "Some polarisation reaches 1 per μm at 8.97 eV, and at 9.07 eV all of them do, a spread of 0.09 eV. By axis, it is first reached at 8.97 eV across c and 9.07 eV along c.", "Up to 16 eV, the mean ε₂, smoothed, has peaks of 1.6 at 10.7 eV, 2.0 at 12.5 eV and 4.6 at 15.5 eV."]}, "run_times": {"this_property": ["HSE06 single point with band energies (20 atoms, 25 k-points, bands at 3 k-points): 23 s on 16 vCPUs (AMD EPYC).", "r²SCAN single point with independent-particle optics, 2 runs (20 atoms, 49 k-points): 18 s (1 k-point for the optics, 51 empty bands) and 4.6 min (81 empty bands) on 4 vCPUs (AMD EPYC).", "Together these used 26 vCPU-minutes."]}}